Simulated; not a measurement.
{"formula": "Ba3Zn5In2O11", "space_group": "F-43m", "property": "surface energy and band edges", "of": {"face": "(1 1 1)", "terminations": ["In (out of InO), with 6 O at 1.35 Å beneath it as cut", "O (out of InO), with 3 Zn at 0.63 Å beneath it as cut"]}, "method": {"name": "r²SCAN on a slab", "program": "dft"}, "notes": ["The cut shares one plane's atoms unevenly between the two sides, and a face that ends in a whole plane can have very different values.", "The cut breaks 11.7 Ba–O (2.75 to 3.22 Å), 3.9 In–O (2.17 Å) and 3.9 Zn–O (1.95 Å) bonds per nm², for the two new faces together.", "The slab's two sides differ, so its energy and stress are their means, and any pair of numbers is in the order of the terminations.", "The slab is bare and stoichiometric. A learned potential (PET-OMat) chose its cut.", "The remaining notes are on the crystal's structure and ground state.", "The gap of an oxide of Zn, Cd, In or tetravalent Sn in r²SCAN is often half the real one."], "caution": "Some of these results are doubtful; see the notes after them.", "values": {"mean_surface_energy_J_per_m2": null, "ionisation_energy_eV": null, "electron_affinity_eV": null}, "structure": {"cell": {"a": 13.357}, "sites": [["Ba", "24f", 0.2061, 0, 0], ["Zn", "16e", 0.4169, 0.4169, 0.4169], ["Zn", "24g", 0.0818, 0.25, 0.25], ["In", "16e", 0.6651, 0.6651, 0.6651], ["O", "4a", 0, 0, 0], ["O", "4b", 0.5, 0.5, 0.5], ["O", "16e", 0.1584, 0.1584, 0.1584], ["O", "16e", 0.8315, 0.8315, 0.8315], ["O", "48h", 0.1656, 0.1656, 0.5024]], "relaxed_in": "r²SCAN", "starting_structure": "a measured one from the Crystallography Open Database", "slab": {"atoms": 126, "thickness_A": 23.1, "surface_cell": {"a": 9.44, "b": 9.44, "gamma": 120.0}}}, "ground_state": {"method": "r²SCAN", "program": "dft", "energy_above_hull_meV_per_atom": 0, "magnetic_order": "none"}, "notes_on_the_results": {"notes": ["As cut, the slab has an electric field inside, from a polar cut or from charge that passes between its sides, and it wasn't relaxed. Another termination of this face needn't have one. Such a field tilts a slab's levels, and makes its energy depend on its thickness. So its figures are unreliable, and none is given as a value."], "on_the_method": {"known_error": "None applies, since it gives no value."}}, "run_times": {"this_property": ["The learned potential PET-OMat, first guess at the structure, which DFT may not use (42 atoms): 16 s on 4 vCPUs (Intel Xeon).", "The learned potential PET-OMat, screening and relaxations of candidate slabs, 5 runs: from 2.6 min (at most 128 atoms, 1 face) to 7.8 min (at most 200 atoms, 4 faces) on 16 vCPUs (AMD EPYC), summing to 22 min.", "r²SCAN single point, 19 runs: from 30 s (84 atoms, 4 k-points, cell with vacuum) to 15 min (210 atoms, 30 k-points, cell with vacuum) on 16 vCPUs, summing to 75 min.", "r²SCAN single point, 4 runs (42 atoms): from 63 s to 75 s (both of those: 36 k-points) on 4 vCPUs (AMD EPYC), summing to 4.4 min.", "r²SCAN single point (210 atoms, 36 k-points, cell with vacuum): 14 min on 32 vCPUs (AMD EPYC).", "r²SCAN relaxation in a fixed cell, 4 runs (4 k-points, cell with vacuum): from 89 s (84 atoms, 8 steps) to 3.0 min (210 atoms, 7 steps) on 16 vCPUs (AMD EPYC), summing to 8.2 min.", "r²SCAN single point with band energies, 2 runs (cell with vacuum): 4.0 min (126 atoms, 9 k-points, bands at 14 k-points) and 8.3 min (210 atoms, 6 k-points, bands at 12 k-points) on 16 vCPUs (AMD EPYC).", "r²SCAN single point with band energies (42 atoms, 16 k-points, bands at 1 k-point): 19 s on 4 vCPUs (AMD EPYC).", "HSE06 single point with band energies (42 atoms, 16 k-points, bands at 1 k-point): 55 s on 16 vCPUs (AMD EPYC).", "HSE06 single point, 2 runs (cell with vacuum): 3.1 min (84 atoms, 4 k-points) and 3.2 min (126 atoms, 2 k-points) on 16 vCPUs (AMD EPYC).", "Together these used 41 vCPU-hours.", "These runs were for 7 cuts of its faces together."]}}